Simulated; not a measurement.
{"formula": "BiCdO2Cl", "space_group": "P2_1/m", "property": "relaxed structure and ground state", "method": {"name": "RPBE", "program": "dft", "in_general": "The crystal is relaxed with density functional theory in a plane-wave PAW code, using RPBE, a GGA functional, with spin. DFT starts from a learned potential's guess (PET-MAD or PET-OMat) where that lies near the starting structure, and from the starting structure too where the guess goes far. A few collinear magnetic orders are tried wherever a moment survives, and the relaxation keeps the starting symmetry unless such an order lowers it. All this is at 0 K, for perfectly ordered crystals, without zero-point energy, spin–orbit coupling, a Hubbard U or long-range dispersion forces.", "caveats": ["Spin–orbit coupling, which is left out, may narrow this gap. In our tests on 266 insulators with bismuth, pooled over methods from PBE and r²SCAN to hybrids and G₀W₀, it took 0.45 eV off the gap in the median, and up to 1.7."]}, "caution": "Some of these results are doubtful; see the notes after them.", "values": {"volume_Å3_per_atom": 22.88, "density_g_per_cm3": 5.64, "formation_energy_eV_per_atom": -1.119, "band_gap_eV": 2.8, "least_direct_gap_eV": 2.8, "magnetic_order": "none"}, "structure": {"cell": {"a": 6.831, "b": 4.315, "c": 7.763, "beta": 89.72}, "sites": [["Bi", "2e", 0.1766, 0.25, 0.3833], ["Cd", "2e", 0.126, 0.25, 0.8709], ["O", "2e", 0.9523, 0.25, 0.5968], ["O", "2e", 1.0108, 0.25, 0.1472], ["Cl", "2e", 0.4712, 0.25, 0.7567]], "relaxed_in": "RPBE", "starting_structure": "a measured one from the Crystallography Open Database", "before_relaxation": {"space_group": "P2_1/m", "cell": {"a": 6.059, "b": 4.14, "c": 7.588, "beta": 101.53}, "sites": [["Bi", "2e", 0.1899, 0.25, 0.4046], ["Cd", "2e", 0.1637, 0.25, 0.9092], ["O", "2e", 0.945, 0.25, 0.6], ["O", "2e", 0.987, 0.25, 0.136], ["Cl", "2e", 0.536, 0.25, 0.8182]]}}, "measured": ["Measured at 293 K: a = 6.059 Å, b = 4.140 Å, c = 7.588 Å and β = 101.53° (Kirik et al., Acta Crystallographica C, 2001; COD 2012362). The relaxed volume is 22.7% larger. In the measured cell, the relaxed fractional coordinates put every atom within 0.55 Å of its measured place."], "notes_on_the_results": {"notes": ["Relaxed BiCdO₂Cl: space group P2_1/m, 10 atoms in the primitive cell, 22.88 Å³ per atom, 5.64 g/cm³", "Neighbours: Bi has 4 O (1 at 2.16, 1 at 2.25 and 2 at 2.34 Å) [BiO₄, all to one side, with angles of 72, 82, 105 and 135°]. Cd has 4 O (1 at 2.28, 2 at 2.36 and 1 at 2.44 Å) and 1 Cl at 2.51 Å [distorted CdO₄Cl square pyramid]. O1 has 3 Bi (1 at 2.25 and 2 at 2.34 Å) and 1 Cd at 2.44 Å. O2 has 1 Bi at 2.16 Å and 3 Cd (1 at 2.28 and 2 at 2.36 Å). Cl has 1 Cd at 2.51 Å. The shortest Cd–Cd distance is 3.41 Å, Bi–Cd 3.59 Å and Bi–Bi 3.70 Å.", "The strongest bonds, judged by their lengths, form layers, and the shortest contact between those is Bi–Cl at 3.41 Å.", "DFT ends in this structure from a learned potential's guess, which lay near the starting structure.", "Formation energy: −1.119 eV per atom, from rhombohedral Bi (space group R-3m), hcp Cd (space group P6_3/mmc), O₂ molecules and Cl₂ molecules.", "Magnetism: no moments survive from a start with parallel spins.", "Band gap (RPBE): 2.80 eV, direct, at the zone-boundary point k = (0.5, 0, 0). Spin–orbit coupling, which is left out, may narrow this gap. In our tests on 266 insulators with bismuth, pooled over methods from PBE and r²SCAN to hybrids and G₀W₀, it took 0.45 eV off the gap in the median, and up to 1.7. Here k is in the reciprocal axes of the conventional cell."], "on_the_method": {"caveats": ["Its layers, chains or molecules are all but unbound in this functional, so its volume probably depends on where the relaxation stopped."]}}, "run_times": {"this_calculation": ["RPBE single point (10 atoms, 48 k-points, spin-polarised): 9 s on 4 vCPUs (Intel Xeon).", "RPBE relaxation, 2 runs (10 atoms, 48 k-points): 10 s (2 steps) and 19 s (11 steps) on 4 vCPUs (Intel Xeon).", "RPBE relaxation (10 atoms, 168 k-points, 2 steps): 10 s on 16 vCPUs (Intel Xeon).", "RPBE single point with band energies, 2 runs (10 atoms, 48 k-points): 10 s (bands at 40 k-points) and 14 s (bands at 96 k-points) on 4 vCPUs.", "Together these used 6.8 vCPU-minutes."]}}